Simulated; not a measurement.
{"formula": "K2LiIrH6", "space_group": "P-3m1", "property": "Mössbauer parameters", "of": {"nucleus": "193Ir"}, "method": {"name": "r²SCAN", "program": "dft", "known_error": "These runs use's own PAW data, which differ from the ground state's."}, "notes": ["Spin–orbit coupling is left out, which can move the gradients at and beside Ir. In our tests it moved some heavy elements' by next to nothing, and Bi's in Bi₂Se₃ by over half.", "The remaining notes are on the crystal's structure and ground state.", "The gap in r²SCAN is typically 20 to 30% too narrow, by our tests.", "With spin–orbit coupling a gap in r²SCAN is usually too narrow, so it needn't be nearer the real one than the gap without."], "values": {"sites": {"Ir": {"isomer_shift_mm_per_s": 0.23, "quadrupole_splitting_mm_per_s": 0.12, "Vzz_1e21_V_per_m2": 0.79, "asymmetry": 0, "Vzz_axis": "along c"}}}, "structure": {"cell": {"a": 5.724, "c": 4.919}, "sites": [["K", "2d", "1/3", "2/3", 0.2854], ["Li", "1a", 0, 0, 0], ["Ir", "1b", 0, 0, 0.5], ["H", "6i", 0.1381, 0.8619, 0.6984]], "relaxed_in": "r²SCAN", "starting_structure": "a calculated one from the Alexandria database"}, "ground_state": {"method": "r²SCAN", "program": "dft", "energy_above_hull_meV_per_atom": 0, "magnetic_order": "none"}, "notes_on_the_results": {"notes": ["The parameters are for atoms at rest. Velocities are for the γ ray of 73 keV. The splitting has the sign of eQVzz, for the ground level's tabulated quadrupole moment Q of +751 mb (Stone, IAEA, INDC(NDS)-0833, 2021).", "By Löwdin's projections in the DFT code, Ir's d orbitals hold 8.18 electrons, and dxy + dx²−y² − (dxz + dyz)/2 − dz² is +0.04, with z along the axis of Vzz. These counts move charge from anions to cations, so they compare only between sites with like neighbours, and to about 0.03 electron. A positive imbalance makes Vzz more positive, but uneven p orbitals, which aren't counted, often outweigh it.", "The isomer shift is against Ir metal, from the density at the nucleus by a straight line that is fitted to the measured shifts of 7 sites. So few sites make the known error itself unsure, and five of them are complex ions, which we calculated in salts of our own choice."]}, "run_times": {"this_property": ["r²SCAN single point with electric field gradients (10 atoms, 384 k-points): 14 s on 4 vCPUs (Intel Xeon).", "r²SCAN single point (10 atoms, 384 k-points): 9 s on 4 vCPUs (Intel Xeon).", "Together these used 92 vCPU-seconds."]}}